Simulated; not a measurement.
{"formula": "TiNi14Si", "space_group": "P4/mmm", "property": "relaxed structure and formation energy", "method": {"name": "r²SCAN", "program": "dft", "known_error": "On magnetic metals in our tests, it missed measured formation enthalpies by 0.08 eV per atom and volumes by 2% on average. Its competing phases and elements may have used any of our builds. Put on one zero, their energies agreed within 0.13 meV per atom in nine of ten, but about one magnetic run in fifty ended in another state."}, "notes": ["A learned potential took the relaxation's first steps, and DFT finished it. No distortion of lower symmetry was looked for, except any that an order of spins or orbitals brings, so the crystal may be unstable against one.", "The hull is built from a list of measured and predicted phases of these elements, in the same method. Most of those were relaxed by a learned potential and then loosely by DFT, which in a few left the potential's cell as it was.", "In our tests the cohesive energies of 22 transition metals missed by 0.4 eV per atom on average, and a compound carries its elements' errors in proportion.", "The states at the Fermi level are averaged over about 0.1 eV.", "A label such as Ni1 counts that element's sites, in the structure's order.", "The formation energy is relative to ω-Ti (lower in r²SCAN than its usual form), ferromagnetic fcc Ni and diamond Si.", "Our list of phases has no other structure of this formula, so none was compared.", "r²SCAN can give a metal moments that are too large, or that the real one lacks, and can choose the wrong order."], "structure": {"cell": {"a": 4.953, "c": 6.997}, "sites": [["Ti", "1a", 0, 0, 0], ["Ni", "1b", 0, 0, 0.5], ["Ni", "1d", 0.5, 0.5, 0.5], ["Ni", "2e", 0, 0.5, 0.5], ["Ni", "2f", 0, 0.5, 0], ["Ni", "8r", 0.2533, 0.2533, 0.2523], ["Si", "1c", 0.5, 0.5, 0]], "relaxed_in": "r²SCAN", "before_relaxation": {"source": "a calculated one from the Alexandria database", "space_group": "P4/mmm", "cell": {"a": 5.013, "c": 7.047}, "sites": [["Ti", "1a", 0, 0, 0], ["Ni", "1b", 0, 0, 0.5], ["Ni", "1d", 0.5, 0.5, 0.5], ["Ni", "2e", 0, 0.5, 0.5], ["Ni", "2f", 0, 0.5, 0], ["Ni", "8r", 0.2533, 0.2533, 0.2511], ["Si", "1c", 0.5, 0.5, 0]]}}, "values": {"formation_energy_eV_per_atom": -0.177, "energy_above_hull_meV_per_atom": 49, "cohesive_energy_eV_per_atom": 4.83, "band_gap_eV": 0.0, "states_at_fermi_level_per_eV_per_atom": 1.23, "unenhanced_sommerfeld_coefficient_mJ_per_K2_per_mol_of_atoms": 2.9, "density_g_per_cm3": 8.68, "volume_Å3_per_atom": 10.73, "magnetic_order": "ferromagnetic", "kind_of_order_is_decided_in_this_method": true, "net_moment_μB_per_formula_unit": 6.75, "dimensions_of_bonding": 3, "is_polar": false, "nearest_neighbours_Å": {"Ni–Ni": 2.44, "Ni–Si": 2.47, "Ti–Ni": 2.48}, "neighbours": {"Ti": "12 Ni (4 at 2.48 and 8 at 2.50 Å) [cuboctahedron]", "Ni1, Ni2 and Ni3": "12 Ni at 2.45 to 2.48 Å [cuboctahedron]", "Ni4": "2 Ti at 2.48 Å, 2 Si at 2.48 Å and 8 Ni at 2.49 Å [cuboctahedron]", "Ni5": "10 Ni at 2.44 to 2.51 Å, 1 Si at 2.47 Å and 1 Ti at 2.50 Å [cuboctahedron]", "Si": "12 Ni (8 at 2.47 and 4 at 2.48 Å) [cuboctahedron]"}, "shortest_distances_of_other_pairs_Å": {"Ti–Si": 3.5}, "lowest_mixture_of_other_formulas": [{"formula": "Ni", "share_of_atoms": 0.5}, {"formula": "Ni3Si", "space_group": "Pm-3m", "share_of_atoms": 0.25, "formation_energy_eV_per_atom": -0.437, "structure_is_from": "the Materials Project"}, {"formula": "TiNi3", "space_group": "P6_3/mmc", "share_of_atoms": 0.25, "formation_energy_eV_per_atom": -0.465, "structure_is_from": "the Materials Project"}], "energy_above_that_mixture_meV_per_atom": 49}, "notes_on_the_results": {"notes": ["The relaxed crystal is itself among the listed phases, one from Alexandria."]}, "run_times": {"relaxation_and_ground_state": ["The learned potential PET-OMat, first guess at the structure, which DFT may not use (16 atoms): 8 s on 4 vCPUs (Intel Xeon).", "r²SCAN single point, 10 runs (16 atoms): from 23 s (245 k-points, light settings) to 48 s (245 k-points, spin-polarised, light settings) on 4 vCPUs (Intel Xeon), summing to 6.2 min.", "r²SCAN single point, 3 runs (16 atoms): from 26 s (1,280 k-points) to 64 s (1,200 k-points, spin-polarised) on 16 vCPUs, summing to 2.3 min.", "r²SCAN relaxation, 3 runs (16 atoms, 216 k-points): from 8 s (spin-polarised, 2 steps) to 24 s (7 steps) on 16 vCPUs, summing to 54 s.", "r²SCAN single point (16 atoms, 245 k-points, spin-polarised, light settings): 2.6 min on 16 vCPUs (AMD EPYC).", "r²SCAN single point with band energies (16 atoms, 1,200 k-points, bands at 144 k-points, spin-polarised): 29 s on 16 vCPUs (AMD EPYC).", "Together these used 2.1 vCPU-hours."]}}